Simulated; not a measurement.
{"formula": "ErPO4", "space_group": "I4_1/amd", "property": "lattice thermal conductivity", "of": {"temperature_K": 600}, "method": {"name": "the phonons' Boltzmann equation with three-phonon, four-phonon and isotope scattering, and wave-like tunnelling between branches, on forces from r²SCAN", "program": "Our DFT code, phono3py 4.13 and FourPhonon 1.3, with our own scripts for the force constants", "known_error": "In our test of r²SCAN near 300 K on 44 crystals that are bonded in three dimensions, it lay typically 13% above single crystals' measured values and 50% above polycrystals', and one in ten was off by a factor of 2."}, "notes": ["The conductivity is a mean over directions, for the perfect lattice as it is at 0 K, whether or not that survives to this temperature.", "The force constants were fitted to the forces in 76 randomly displaced supercells, with Born charges found by perturbation theory in our DFT code with r²SCAN.", "The strongest bonds set the cubic forces' share, which says little of a loosely held atom.", "The carriers' medians are weighted by the heat that each mode carries, and that of the free path needn't be the product of the other two. These medians follow whichever modes still carry the heat, so more scattering can raise them.", "Branches are counted from the lowest at each wavevector.", "The phonons' mesh has 686 wavevectors, and a listed mode's share of the heat is that of all its equivalent wavevectors together. The modes nearest Γ also stand for the longer waves that the mesh misses, so their shares, and those of the lowest frequencies, depend on the mesh.", "Tunnelling between branches is in the conductivity, and is left out of the shares of the heat and of the medians.", "The grains' walls are taken to scatter every phonon. The values by axis within one grain have the bulk crystal's tunnelling.", "The 4f levels of Er, which scatter phonons and hold heat in a real crystal, are left out.", "Wavevectors q are in the reciprocal axes of the conventional cell.", "Our tests of these vibrations against measurement had no crystal with a partly filled 4f shell in the core.", "The remaining notes are on the crystal's structure and ground state.", "Er is calculated as trivalent, with its 4f electrons held in the core, so their moment and levels are left out. Its PAW file is pslibrary's, regenerated with an added f projector that was set by agreement with VASP.", "The gap in r²SCAN is usually too narrow, but the 4f levels that are left out, above all Pr's and Tb's, can really lie inside a wide gap, and make the real one narrower still."], "caution": "The crystal's structure or ground state is in some doubt; see the notes after the results.", "structure": {"origin_choice": 2, "cell": {"a": 6.835, "c": 5.971}, "sites": [["Er", "4a", 0, 0.75, 0.125], ["P", "4b", 0, 0.25, 0.375], ["O", "16h", 0, 0.0741, 0.2138]], "relaxed_in": "r²SCAN", "starting_structure": "a measured one from the Crystallography Open Database"}, "values": {"conductivity_W_per_m_K": 7.7, "conductivity_by_axis_W_per_m_K": {"a": 7.0, "b": 7.0, "c": 9.2}, "isotopically_pure_conductivity_W_per_m_K": 7.7, "conductivity_in_100_nm_grains_W_per_m_K": 5.3, "conductivity_by_axis_within_one_100_nm_grain_W_per_m_K": {"a": 4.9, "b": 4.9, "c": 6.1}, "frequency_below_which_heat_is_carried_in_100_nm_grains_cm-1": {"50%": 82, "90%": 287}, "percent_of_heat_by_the_lowest_three_branches_in_100_nm_grains": 74, "lattice_thermal_diffusivity_mm2_per_s": 2.5, "isochoric_heat_capacity_MJ_per_m3_K": 3.09, "heat_carriers": {"median_free_path_nm": 34, "median_speed_km_per_s": 3.5, "median_lifetime_ps": 10, "percent_of_heat_capacity_that_carries_half_the_heat": 0.89}, "frequency_below_which_heat_is_carried_cm-1": {"50%": 73, "90%": 176}, "percent_of_heat_by_frequency_cm-1": {"0 to 50": 24, "50 to 100": 50, "100 to 150": 12, "150 to 200": 6, "200 to 250": 1, "250 to 300": 0, "300 to 350": 1, "350 to 400": 1, "over 400": 5}, "percent_of_heat_by_branch": {"1": 37, "2": 23, "3": 22, "4": 2, "5": 2, "6": 2, "7 to 36": 12}, "modes_that_carry_the_most_heat": [{"branch": 3, "at": "q = (1/7, 0, 1/7)", "equivalent_wavevectors": 8, "frequency_cm-1": 75, "speed_km_per_s": 6.8, "lifetime_ps": 15, "percent_of_heat": 5.3}, {"branch": 1, "at": "q = (1/7, 0, 1/7)", "equivalent_wavevectors": 8, "frequency_cm-1": 32, "speed_km_per_s": 3.3, "lifetime_ps": 41, "percent_of_heat": 3.4}, {"branch": 1, "at": "q = (1/7, 0, 0)", "equivalent_wavevectors": 4, "frequency_cm-1": 13, "speed_km_per_s": 1.8, "lifetime_ps": 250, "percent_of_heat": 3.4}, {"branch": 3, "at": "q = (0, 0, 1/7)", "equivalent_wavevectors": 2, "frequency_cm-1": 63, "speed_km_per_s": 7.7, "lifetime_ps": 23, "percent_of_heat": 3.4}, {"branch": 3, "at": "q = (1/7, 1/7, 1/7)", "equivalent_wavevectors": 8, "frequency_cm-1": 82, "speed_km_per_s": 6.4, "lifetime_ps": 12, "percent_of_heat": 3.2}, {"branch": 2, "at": "q = (1/7, 0, 0)", "equivalent_wavevectors": 4, "frequency_cm-1": 25, "speed_km_per_s": 3.6, "lifetime_ps": 57, "percent_of_heat": 3.0}, {"branch": 3, "at": "q = (1/7, 0, 0)", "equivalent_wavevectors": 4, "frequency_cm-1": 48, "speed_km_per_s": 6.6, "lifetime_ps": 15, "percent_of_heat": 2.6}, {"branch": 2, "at": "q = (1/7, 0, 1/7)", "equivalent_wavevectors": 8, "frequency_cm-1": 46, "speed_km_per_s": 4.2, "lifetime_ps": 16, "percent_of_heat": 2.1}], "heat_capacity_weighted_anharmonic_linewidth_percent_of_frequency": 2.3, "cubic_forces_at_classical_thermal_displacements_percent_of_harmonic": 18, "four_phonon_percent_of_heat_carrying_phonons_scattering": 10, "tunnelling_percent_of_conductivity": 5}, "ground_state": {"method": "r²SCAN", "program": "our DFT code", "energy_above_hull_meV_per_atom": 0, "magnetic_order_without_4f_moments": "none"}, "notes_on_the_results": {"notes": ["The conductivity would be 14% higher without four-phonon scattering, and 1% higher in the relaxation-time approximation.", "Our own correction for the longest sound waves, which phono3py's mesh samples poorly, gives 13% of the conductivity.", "Tunnelling isn't calculated again for the mean values without four-phonon scattering, with one isotope of each element and in grains, but is held at 0.41 W/(m K).", "By the fitted force constants, the lowest optical mode at Γ is 121 cm⁻¹, moving the atoms mostly perpendicular to c, with 100% of its kinetic energy on O; and the lowest mode of the waves that double the cell, at the zone-boundary point q = (0, 0, 1), is 61 cm⁻¹, moving the atoms mostly perpendicular to c, with 76% of its kinetic energy on Er and 16% on O.", "A separate calculation of its harmonic spectrum, by frozen waves, found no imaginary mode at its own wavevectors.", "The remaining notes are on the crystal's structure and ground state.", "Learned potentials relaxed some other structures of this formula and put them higher, and DFT didn't calculate them, so one may still be lower."]}, "run_times": {"this_property": ["Drawing of randomly displaced supercells: 1 s on 4 vCPUs (Intel Xeon).", "Our DFT code, r²SCAN single point, 42 runs: from 13 s (36 atoms, 2×2×2 k-mesh) to 33 s (48 atoms, 9 k-points) on 4 vCPUs (AMD EPYC), summing to 15 min.", "Our DFT code, r²SCAN single point, 38 runs: from 9 s (60 atoms, 9 k-points) to 14 s (60 atoms, 2×2×2 k-mesh) on 16 vCPUs (AMD EPYC), summing to 7.2 min.", "Our DFT code, r²SCAN DFPT permittivity and Born charges with their ground state (12 atoms, 4×4×4 k-mesh): 77 s on 4 vCPUs (Intel Xeon).", "phono3py and FourPhonon, phonon Boltzmann transport with three-phonon scattering and randomly sampled four-phonon processes, after a fit of force constants to given forces (12 atoms, 686 three-phonon q-points): 3.8 min on 16 vCPUs (Intel Xeon).", "Together these used 4.0 vCPU-hours."]}}